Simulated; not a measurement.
{"formula": "SnGeTe2", "space_group": "Pm", "property": "barrier to an ion's migration", "of": {"ion": "Sn", "charge": 2, "mechanism": "vacancy", "path": "the easiest"}, "method": {"name": "HSE06 in a supercell, on paths from nudged elastic bands in the learned potential PET-MAD", "program": "The DFT code, with UPET 0.3.1 and ASE 3.30 for the paths", "known_error": "In our tests on 21 barriers of charged defects in insulators, nearly all of them vacancies, HSE06 missed the measured one by 0.16 eV on average and was too low in 17, where r²SCAN missed by 0.13 eV."}, "notes": ["The barrier is the least energy, above the lowest form of one isolated vacancy, at which the hops that were found join into an endless path. The energy to make the vacancy, its binding to other defects, and zero-point motion are left out.", "The potential's own figures and the size corrections come from structures that the learned potential PET-MAD relaxed and DFT didn't. The potential was trained on r²SCAN, and has no notion of charge.", "Each energy has its own size correction, for the strain between the defect and its periodic copies, which the potential finds in a cell of 288 atoms. By a sum over point charges, the charge's interaction with its copies makes the barrier too high by about 0.6 eV divided by the static permittivity, which wasn't calculated.", "HSE06 samples the supercell's whole zone with a mesh of 4 k-points.", "The search follows a limited number of forms and hops, and can miss a lower path.", "Fixed settings of the search for hops, unless a run says otherwise: BFGS relaxes the defect's forms to 0.015 eV/Å or for 150 steps, whichever comes first. Each hop is first relaxed halfway along, in up to 5 of the roomiest ways past the atoms in between. Only hops that may bear on a barrier, and a few more, get a band, by one of those ways. Another way gets one only if its middle lies below that band's top, so a lower way can be missed. A band starts with 5 to 9 images between its ends, and has springs of 1 eV/Å² and the improved tangent. FIRE moves it to 0.3 eV/Å or for 25 steps, and then, with its top image climbing and looser limits for the others, to 0.04 eV/Å or for 80 steps. A band that passes a resting place is split there. A top image that hasn't settled is then moved on its own, by BFGS. A hop is given up if its ends relax to other places, if over 0.12 eV/Å is left on its top image, or if an atom jumps over 2.2 Å between images. In a larger cell BFGS relaxes each form and saddle to 0.01 eV/Å or for 110 steps, with a saddle kept from moving along its band. Any band still running 120 minutes into the search is stopped, and so is any relaxation at 180 minutes.", "Fixed settings of DFT's correction of a hop: it takes up to 10 quasi-Newton steps, which start from the potential's force constants and move no atom over 0.2 Å. They end once the next is predicted to change the energy by under 0.02 eV, or 0.06 after the last that is allowed, and that change is added. A saddle whose first forces reach 0.15 eV/Å (rms) is also tested by a step off it, if any step is left. HSE06 takes its own such steps after the semilocal functional's, from that one's geometry and force constants wherever it has settled the cell.", "The values leave out spin–orbit coupling.", "The remaining notes are on the crystal's structure and ground state.", "With spin–orbit coupling a gap in r²SCAN+rVV10 is usually too narrow, so it needn't be nearer the real one than the gap without."], "caution": "Some of these results are doubtful; see the notes after them.", "structure": {"cell": {"a": 4.478, "b": 4.32, "c": 6.234, "beta": 92.43}, "sites": [["Sn", "1a", 0, 0, 0], ["Ge", "1b", 0.4589, 0.5, 0.5198], ["Te", "1a", 0.0429, 0, 0.4858], ["Te", "1b", 0.5253, 0.5, 0.9706]], "relaxed_in": "r²SCAN+rVV10", "starting_structure": "an ordered model of a disordered alloy, made by putting other elements into a structure from the Materials Project or the Crystallography Open Database and relaxing it with the learned potential PET-OMat"}, "values": {"barrier_eV": 1.6, "path_crosses_the_crystal": "along b", "hops_calculated_in_DFT": [{"between": "two Sn sites", "length_Å": 4.32, "direction": "along b", "saddle_above_the_lowest_form_eV": 1.6}, {"between": "two Sn sites", "length_Å": 4.48, "direction": "along a", "saddle_above_the_lowest_form_eV": 1.66}], "neighbours_of_the_moving_ion": {"at_the_limiting_saddle": "4 Te at 2.89 to 3.11 Å and 2 Ge at 3.12 to 3.57 Å", "nearest_other_atom_there": "Te at 4.51 Å", "nearest_Te_there_had_they_not_moved": "2.51 to 3.22 Å", "nearest_Te_when_it_is_on_its_lattice_site": "6 at 3.03 to 3.22 Å"}, "size_correction_in_the_barrier_eV": -0.01, "by_the_learned_potential_alone": {"barrier_eV": 1.3, "energies_along_the_limiting_hop_without_size_correction_eV": [0.0, 0.19, 0.88, 1.3, 1.24, 1.21, 1.25, 1.31, 0.88, 0.19, 0.0], "limiting_hop_bows_by_Å": 1.1}}, "ground_state": {"method": "r²SCAN+rVV10", "program": "dft", "energy_above_hull_meV_per_atom": 34, "magnetic_order": "none"}, "notes_on_the_results": {"notes": ["The supercell has 48 atoms and repeats every 11.7 Å, with the crystal's lattice held. The vacancy is made by removing Sn²⁺, against a uniform background charge, so no polaron goes with it. The lattice is r²SCAN+rVV10's, and HSE06's own could give another barrier. Nothing is added to HSE06 for the dispersion forces that the ground state's method has. The potential has no notion of charge, so its own energies may be those of another charge.", "In the potential, and before any correction for the cell's size, the limiting hop has a resting place on the way, 0.09 eV below the saddle.", "For comparison, r²SCAN+rVV10 by the DFT code puts the limiting saddle 1.64 eV above the same form of the vacancy, with the same correction for the cell's size, where HSE06 has 1.60.", "On the vacancy and the saddle as r²SCAN+rVV10 had relaxed them, HSE06 found forces of 0.03 and 0.05 eV/Å (rms), for which the change from relaxing, under 0.02 eV, was only estimated.", "Of 4 candidate hops, the potential has a finished band for each. With no correction for the cell's size, it has the limiting hop's top at 1.31 eV. The lowest hops that this calculation left to the potential are one of 6.23 Å along c, with its top at 2.09 eV; one of 6.22 Å along ⟨110⟩, at 2.22 eV by a path that bows 2.1 Å.", "HSE06's barrier was sought only for the easiest path. In the semilocal functional, the easiest path takes 1.64 eV, and joining hops into one network in all three directions takes 1.91 eV, by a calculation that rests partly on structures which only the potential relaxed. The search tries no hop longer than 6.3 Å, and the 1.91 eV hop is nearly that long, so it may have missed a lower path. The 1.91 eV is by Sn's own sites alone, and a path by way of Ge's is probably lower.", "To the potential this lattice is squeezed, with a mean pressure of 0.8 GPa, which can shift its own values.", "In the supercell the potential has 1.31 eV for the saddle that limits its own easiest path, and on the same structures, with no atom moved, a second potential, PET-OMat, has 1.24 eV.", "The remaining notes are on the crystal's structure and ground state.", "In r²SCAN+rVV10, a gap as narrow as this crystal's is often half the real one, or less."]}, "run_times": {"this_property": ["HSE06 single point (4 atoms, 75 k-points): 13 s on 16 vCPUs (AMD EPYC).", "HSE06 single point, 3 runs (47 atoms, 4 k-points, charged cell): 73 to 92 s each on 32 vCPUs (AMD EPYC), summing to 4.2 min.", "r²SCAN+rVV10 single point (4 atoms, 75 k-points): 11 s on 4 vCPUs (AMD EPYC).", "r²SCAN+rVV10 single point, 7 runs (47 atoms, 4 k-points, charged cell): 14 to 18 s each on 16 vCPUs (AMD EPYC), summing to 1.9 min.", "The learned potential PET-MAD, relaxations and nudged elastic bands for a vacancy's hops, then single points of the smaller cell in PET-OMat (47 atoms, at least 4 paths, minima and saddles relaxed again with 287 atoms): 3.6 min on 16 vCPUs (Intel Xeon).", "The learned potential PET-MAD, finite-difference Hessian to precondition DFT's steps, 3 runs (47 atoms): 19 to 23 s each on 4 vCPUs (AMD EPYC), summing to 63 s.", "Together these used 3.9 vCPU-hours."]}}